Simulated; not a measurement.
{"formula": "Lu2ZrO5", "space_group": "Cmcm", "property": "doping limits", "method": {"name": "r²SCAN supercells of the charged native defects, at one k-point, corrected for their size, and set against HSE06's band edges", "program": "VASP 6.6.1, with our DFT code for the band edges and the permittivity, and pydefect 0.10.1 for the correction", "known_error": "Where two crystals' limits differed by 0.75 eV or more, the one with the lower value had reached the higher measured carrier density in 26 of 26 p-type pairs, mostly against three oxides, and 36 of 47 n-type ones, and in wide gaps the limits can be too hopeful by 0.7 eV or more."}, "notes": ["The limits are from vacancies of Lu, Zr and O; interstitial Lu, Zr and O; the antisites O on Lu, O on Zr, Lu on O, Zr on O, Zr on Lu and Lu on Zr. Net charges are in brackets, with any spin. With its electrons paired, each is taken at its usual charges, or, if it has none, at growing charges of both signs, up to one that is too great for it, and beyond 4 only as far as its ions' full charges lead. Unpaired electrons are tried where one of those states has a level for them. A listed state needn't be the defect's stable one anywhere in the gap, and at a high charge may include carriers that the host traps beside it. The supercell has 80 atoms, and its images lie 10.8 Å apart. There, at one mean-value k-point, away from Γ, VASP relaxed 103 defect structures with PBEsol, and then, with r²SCAN, each defect's best at each charge that it held. A relaxation stops, often at its first step in the second functional, once it is predicted to gain under 4 meV more in the first or 8 meV in the second, and that gain is counted. One that runs out of steps may have up to 50 meV left. The size correction (after Kumagai and Oba) uses a static permittivity of 9.3 to 15.4 by axis.", "A limit is the Fermi level at which the first of these native defects costs nothing, and says nothing of whether a dopant dissolves or is shallow.", "The remaining notes are on the crystal's structure and ground state.", "The gap in r²SCAN is typically 20 to 30% too narrow, by our tests."], "structure": {"cell": {"a": 4.059, "b": 10.937, "c": 10.772}, "sites": [["Lu", "8f", 0, 0.1397, 0.0641], ["Zr", "4c", 0, 0.8201, 0.25], ["O", "4c", 0, 0.2556, 0.25], ["O", "8f", 0, 0.0481, 0.6182], ["O", "8f", 0, 0.2948, 0.5828]], "relaxed_in": "r²SCAN", "starting_structure": "a calculated one, made by putting other elements into a structure from the Materials Project or the Crystallography Open Database and relaxing it with the learned potential PET-OMat"}, "values": {"host_band_gap_eV": 5.8, "p_type_limit_above_valence_band_eV": 2.1, "n_type_limit_below_conduction_band_eV": 0.85, "growth_for_these_limits": "the best for each doping"}, "ground_state": {"method": "r²SCAN", "program": "our DFT code", "energy_above_hull_meV_per_atom": 37, "magnetic_order": "none"}, "notes_on_the_results": {"notes": ["Aligned by the mean electrostatic potential, HSE06's valence-band top lies 0.92 eV below r²SCAN's, and its conduction-band bottom 0.33 eV above r²SCAN's, whose gap is 4.55 eV with the supercell's settings. HSE06 can make a gap this wide too narrow, and both limits too hopeful. In our tests the limits were up to 0.7 eV too hopeful in main-group oxides and nitrides, and the gaps fell shortest in salts, while those of titanates and a tantalate were about right. The chemical potentials are bounded by the crystal's competing phases, calculated in our DFT code with r²SCAN at 0 K, and by O₂ at 1000 K and 1 bar, with free energies from CODATA and the NIST-JANAF tables. Any lower form of its own formula is ignored. These energies put the crystal 37 meV per atom above its competing phases of other formulas, so it is taken as level with them, which narrows the chemical potentials' range or fixes them.", "p-type limit: 2.10 eV, counted from the valence-band top into the gap. With the Fermi level there, Zr on Lu (+) costs nothing. This is with chemical potentials, counted from the elements at 0 K, of −8.00 eV for Lu, −9.14 eV for Zr and −1.10 eV for O, in equilibrium with O₂ gas at 1000 K and 1 bar, solid Lu₂O₃ from the Materials Project and solid Lu₄Zr₃O₁₂ from the Materials Project.", "In that growth, with the Fermi level at the valence-band top, the formation energies, in the order in which the donors would pin it, are −2.10 eV for Zr on Lu (+), −3.82 eV for interstitial Lu (3+), −4.28 eV for interstitial Zr (4+), −1.38 eV for the O vacancy (2+), −2.73 eV for Lu on O (5+), −2.85 eV for Zr on O (6+), −1.47 eV for Zr on O (5+, spin 1/2), −0.85 eV for interstitial Zr (3+, spin 1/2), −1.05 eV for Lu on O (4+, spin 1/2), 0.81 eV for Zr on O (4+), 0.79 eV for interstitial Lu (2+, spin 1/2), 1.59 eV for Lu on O (3+), 4.25 eV for Zr on O (3+, spin 1/2), 1.71 eV for the O vacancy (+, spin 1/2), 5.91 eV for Lu on O (2+, spin 1/2), 8.06 eV for Zr on O (2+, spin 1), 5.95 eV for O on Lu (+), 10.77 eV for Lu on O (+) and 12.22 eV for Zr on O (+, spin 1/2). Zr on Lu (+) has 6 O at 2.04 to 2.29 Å, where Lu had 6 O at 2.13 to 2.37 Å.", "n-type limit: 0.85 eV, counted from the conduction-band bottom into the gap. With the Fermi level there, Lu on Zr (−) costs nothing. This is with chemical potentials, counted from the elements at 0 K, of −1.35 eV for Lu, −0.28 eV for Zr and −5.53 eV for O, in equilibrium with solid Lu₂O₃ from the Materials Project, solid Lu₄Zr₃O₁₂ from the Materials Project and solid ZrO (structure by analogy). The limit depends on how stable solid ZrO really is, for which only a predicted structure was used.", "In that growth, with the Fermi level at the conduction-band bottom, the formation energies, in the order in which the acceptors would pin it, are −0.85 eV for Lu on Zr (−), 0.33 eV for the Lu vacancy (3−), 0.42 eV for interstitial O (2−), 1.16 eV for O on Lu (5−), 1.97 eV for the Zr vacancy (4−), 3.57 eV for Zr on O (4−), 3.78 eV for O on Lu (4−, spin 1/2), 3.10 eV for Zr on O (3−, spin 1/2), 4.67 eV for Lu on O (4−, spin 1/2), 3.94 eV for Lu on O (3−), 3.06 eV for Zr on O (2−), 4.74 eV for the Zr vacancy (3−, spin 1/2), 3.72 eV for Lu on O (2−, spin 1/2), 4.08 eV for the Lu vacancy (2−, spin 1/2), 8.66 eV for O on Zr (4−), 6.58 eV for O on Lu (3−), 9.86 eV for O on Zr (3−, spin 1/2), 3.36 eV for Zr on O (−, spin 1/2), 3.59 eV for interstitial O (−, spin 1/2), 3.73 eV for Lu on O (−, spin 1), 9.70 eV for O on Lu (2−, spin 1/2), 12.74 eV for O on Zr (2−), 13.77 eV for O on Lu (−) and 16.16 eV for O on Zr (−, spin 1/2). Where a defect costs more at a greater charge, by these energies it never takes that charge with the Fermi level in the gap. For O on Zr (6−) there is only a rough estimate from PBEsol, by which it would pin the Fermi level later. Lu on Zr (−) has 6 O at 2.11 to 2.28 Å, where Zr had 6 O at 2.02 to 2.20 Å.", "O on Lu (3+), O on Lu (2+), O on Zr (2+) and O on Zr (+) are left out, since each doesn't hold that charge here, and takes electrons from the valence band or from distant atoms. Zr on O (5−) is left out, since it doesn't hold that charge here, and gives electrons to the conduction band or to distant atoms. Whether a defect holds a charge was tested only in PBEsol or r²SCAN, so a state that is left out might be held with the Fermi level between r²SCAN's band edge and HSE06's. A hole or an electron in a wide orbital that is made of a band's own states is taken to move with that band's edge from r²SCAN to HSE06. The formation energies above include that change, which is 0.33 eV for Lu on O (4−, spin 1/2)."]}, "run_times": {"this_property": ["Our DFT code, r²SCAN single point (16 atoms, 48 k-points): 6 s on 4 vCPUs (AMD EPYC 9R45).", "Our DFT code, HSE06 single point with band energies (16 atoms, 24 k-points, bands at 3 k-points): 78 s on 16 vCPUs (AMD EPYC).", "Our DFT code, r²SCAN single point with band energies (16 atoms, 96 k-points, bands at 4 k-points): 17 s on 4 vCPUs (AMD EPYC).", "Our DFT code, r²SCAN DFPT Γ-point phonons, permittivity and Born charges with their ground state (16 atoms, 48 k-points, further k-points of its own for the field's response): 3.4 min on 4 vCPUs (Intel Xeon Platinum 8488C).", "pydefect, finite-size charge corrections, 152 runs: 2 to 4 s each on 4 vCPUs (AMD EPYC), summing to 7.0 min.", "Its runs, timed or not, include those on the perfect crystal, and any on an element, but not those behind its hull of competing phases."]}}